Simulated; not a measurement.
{"formula": "Al(SO4)(OH)", "space_group": "C2/c", "property": "Seebeck coefficient against doping and temperature", "of": {"carriers": "electrons"}, "method": {"name": "Boltzmann equation at a constant relaxation time, on r²SCAN's bands with spin–orbit coupling", "program": "The DFT code and BoltzTraP2 26.3.1", "known_error": "In our only tests with gaps over 1 eV in r²SCAN, on three oxides and TiCoSb, whose gaps reach 2.2 eV, it fell short of all 14 measured coefficients, typically by a third."}, "notes": ["BoltzTraP2 interpolated the bands from 280 k-points that symmetry leaves distinct, and misses further points near the edges by about 1 meV.", "Each mass is that of one parabolic band with as many electrons and the same conductivity or Seebeck coefficient.", "The values without an axis are for grains of all orientations side by side. In so low a symmetry the axes are the conductivity's principal ones, which are found anew at each doping and temperature.", "While one sign of carrier conducts, the coefficient depends on how the relaxation time changes with energy, and not on its length. The second set of values has scattering in proportion to the density of states, which in doped crystals missed measurements by more, nearly always falling short, and sometimes had the wrong sign.", "The highest power factor is sought among the dopings of 10¹⁷ to 10²¹ per cm³ that give the coefficient the carriers' own sign, and leave the Fermi level within 0.5 eV of the gap.", "Doping only moves the Fermi level in the static crystal's bands, which is crude at 10²¹ per cm³. Phonon drag and polarons are left out, and whether the crystal can be so doped or so heated isn't calculated.", "The remaining notes are on the crystal's structure and ground state.", "The gap in r²SCAN is typically 20 to 30% too narrow, by our tests."], "caution": "Some of these results are doubtful; see the notes after them.", "values": {"net_doping_per_cm3": [1e+18, 1e+19, 1e+20, 1e+21], "seebeck_coefficient_microvolt_per_K": {"300 K": [-402, -212, -68, null], "600 K": [-492, -297, -123, null], "900 K": [-546, -349, -165, null]}, "seebeck_coefficient_with_scattering_by_density_of_states_microvolt_per_K": {"300 K": [-353, -169, -44, null], "600 K": [-444, -250, -87, null], "900 K": [-496, -300, -122, null]}, "seebeck_coefficient_by_axis_microvolt_per_K": {"best conducting": {"300 K": [-402, -212, -68, null], "600 K": [-493, -297, -123, null], "900 K": [-546, -349, -166, null]}, "second": {"300 K": [-402, -212, -68, null], "600 K": [-492, -297, -123, null], "900 K": [-546, -349, -165, null]}, "third": {"300 K": [-402, -212, -67, null], "600 K": [-492, -297, -123, null], "900 K": [-545, -348, -164, null]}}, "conductivity_over_relaxation_time_1e18_per_ohm_m_s": {"300 K": [0.056, 0.56, 5.4, null], "600 K": [0.055, 0.55, 5.3, null], "900 K": [0.054, 0.53, 5.2, null]}, "conductivity_over_relaxation_time_by_axis_1e18_per_ohm_m_s": {"best conducting": {"300 K": [0.058, 0.57, 5.5, null], "600 K": [0.056, 0.56, 5.5, null], "900 K": [0.055, 0.55, 5.4, null]}, "second": {"300 K": [0.056, 0.56, 5.4, null], "600 K": [0.055, 0.54, 5.3, null], "900 K": [0.053, 0.53, 5.2, null]}, "third": {"300 K": [0.055, 0.55, 5.3, null], "600 K": [0.054, 0.54, 5.2, null], "900 K": [0.053, 0.52, 5.1, null]}}, "fermi_level_above_the_conduction_band_bottom_eV": {"300 K": [-0.06, 0.01, 0.15, null], "600 K": [-0.17, -0.04, 0.14, null], "900 K": [-0.3, -0.11, 0.11, null]}, "conductivity_mass_in_electron_masses": {"300 K": [0.5, 0.5, 0.52, null], "600 K": [0.51, 0.51, 0.53, null], "900 K": [0.53, 0.53, 0.54, null]}, "seebeck_mass_in_electron_masses": {"300 K": [0.49, 0.49, 0.5, null], "600 K": [0.5, 0.5, 0.5, null], "900 K": [0.5, 0.5, 0.51, null]}, "highest_power_factor_over_relaxation_time_1e10_W_per_m_K2_s": {"300 K": 2.9, "600 K": 8.1, "900 K": 15}, "doping_at_that_power_factor_per_cm3": {"300 K": 3e+19, "600 K": 9e+19, "900 K": 2e+20}, "seebeck_coefficient_at_that_power_factor_microvolt_per_K": {"300 K": -129, "600 K": -133, "900 K": -136}, "gap_of_these_bands_eV": 6.85}, "structure": {"cell": {"a": 7.116, "b": 7.056, "c": 7.016, "beta": 119.27}, "sites": [["Al", "4a", 0, 0, 0], ["H", "4e", 0, 0.2222, 0.25], ["S", "4e", 0, 0.6234, 0.25], ["O", "4e", 0, 0.0853, 0.25], ["O", "8f", 0.0021, 0.2562, 0.5791], ["O", "8f", 0.1881, 0.502, 0.8457]], "relaxed_in": "r²SCAN", "starting_structure": "a calculated one from the Materials Project"}, "ground_state": {"method": "r²SCAN", "program": "dft", "energy_above_hull_meV_per_atom": 0, "magnetic_order": "none"}, "notes_on_the_results": {"notes": ["The bands have a gap of 6.85 eV, against a gap of 6.85 eV without spin–orbit coupling.", "Within 0.3 eV of their bottom, the conduction bands have minima at Γ (one valley).", "A null Seebeck coefficient at one doping is where the Fermi level would lie over 0.5 eV beyond the gap, which wasn't calculated."]}, "run_times": {"this_property": ["r²SCAN+SOC single point with band energies, 3 runs (16 atoms, 64 k-points): from 12 s (bands at 42 k-points) to 45 s (bands at 208 k-points) on 16 vCPUs (Intel Xeon), summing to 78 s.", "BoltzTraP2, band interpolation and Boltzmann transport (16 atoms, 8 bands, 280 irreducible k-points): 6 s on 4 vCPUs (AMD EPYC).", "BoltzTraP2, band interpolation and search for valleys (16 atoms, 8 bands, 280 irreducible k-points): 4 s on 4 vCPUs (AMD EPYC).", "Together these used 21 vCPU-minutes."]}}